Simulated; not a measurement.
{"formula": "Cu11V6O26", "space_group": "P-1", "property": "relaxed structure and formation energy", "method": {"name": "r²SCAN", "program": "dft", "known_error": "On oxides and halides in our tests, it missed measured formation enthalpies by 0.07 eV per atom and volumes by 1% on average. Its competing phases and elements may have used any of our builds. Put on one zero, their energies agreed within 0.13 meV per atom in nine of ten, but about one magnetic run in fifty ended in another state."}, "notes": ["A learned potential took the relaxation's first steps, and DFT finished it. No distortion of lower symmetry was looked for, except any that an order of spins or orbitals brings, so the crystal may be unstable against one.", "The hull is built from a list of measured and predicted phases of these elements, in the same method. Most of those were relaxed by a learned potential and then loosely by DFT, which in a few left the potential's cell as it was.", "In our tests the cohesive energies of 22 transition metals missed by 0.4 eV per atom on average, and a compound carries its elements' errors in proportion.", "A label such as Cu1 counts that element's sites, in the structure's order.", "The formation energy is relative to fcc Cu, bcc V and O₂ molecules.", "Our list of phases has no other structure of this formula, so none was compared.", "Its gap is called direct or indirect in the zone of the magnetic cell, which is twice as large as the crystal's primitive cell and folds its bands.", "r²SCAN can choose the wrong magnetic order, or give one to a crystal that really has none."], "caution": "Some of these results are doubtful; see the notes after them.", "values": {"formation_energy_eV_per_atom": -1.618, "energy_above_hull_meV_per_atom": 10, "cohesive_energy_eV_per_atom": 4.98, "band_gap_eV": 1.11, "gap_is_direct": false, "least_direct_gap_eV": 1.12, "density_g_per_cm3": 4.82, "volume_Å3_per_atom": 11.38, "magnetic_order": "antiferromagnetic", "kind_of_order_is_decided_in_this_method": true, "net_moment_μB_per_formula_unit": 0.0, "dimensions_of_bonding": 3, "is_polar": false, "nearest_neighbours_Å": {"V–O": 1.64, "Cu–O": 1.86}, "neighbours": {"Cu1 and Cu5": "6 O (4 at 1.89 to 2.04 and 2 at 2.30 to 2.56 Å) [CuO₆ octahedron, uneven bonds, angles 74 to 115°]", "Cu2": "6 O (5 at 1.94 to 2.15 and 1 at 2.64 Å) [CuO₆ octahedron, uneven bonds, angles 73 to 108°]", "Cu3": "5 O at 1.92 to 2.23 Å", "Cu4 and Cu6": "5 O (4 at 1.86 to 2.00 and 1 at 2.24 to 2.31 Å)", "V1, V2 and V3": "4 O at 1.64 to 1.83 Å [VO₄ tetrahedron, uneven bonds, angles 105 to 116°]", "O1, O4 and O5": "1 V at 1.76 to 1.79 Å and 3 Cu (2 at 1.93 to 2.04 and 1 at 2.41 to 2.64 Å)", "O2 and O12": "1 V at 1.68 to 1.70 Å and 2 Cu (1 at 1.91 to 1.95 and 1 at 2.30 to 2.31 Å)", "O3, O7 and O13": "1 V at 1.72 to 1.77 Å and 2 Cu at 1.94 to 2.04 Å", "O6": "1 V at 1.83 Å and 3 Cu (2 at 2.00 and 1 at 2.23 Å)", "O8": "4 Cu (1 at 1.91, 1 at 1.92 and 2 at 1.94 Å)", "O9 and O11": "1 V at 1.66 to 1.67 Å and 1 Cu at 1.86 to 1.89 Å (V–O–Cu 134 to 172°)", "O10": "1 V at 1.64 Å and 2 Cu at 2.15 and 2.24 Å"}, "shortest_distances_of_other_pairs_Å": {"Cu–Cu": 2.86, "Cu–V": 3.11, "V–V": 3.66}, "lowest_mixture_of_other_formulas": [{"formula": "Cu2V2O7", "space_group": "C2/c", "share_of_atoms": 0.767, "formation_energy_eV_per_atom": -1.888, "structure_is_from": "the Materials Project"}, {"formula": "CuO", "space_group": "C2/c", "share_of_atoms": 0.233, "formation_energy_eV_per_atom": -0.771, "structure_is_from": "the Materials Project"}], "energy_above_that_mixture_meV_per_atom": 10}, "measured": ["Measured at an unlisted temperature: a = 8.044 Å, b = 8.158 Å, c = 8.269 Å, α = 106.40°, β = 107.10° and γ = 91.40° (Finger, American Mineralogist 70, 197, 1985; COD 9000956). The relaxed volume is 0.9% smaller. In the measured cell, the relaxed fractional coordinates put every atom within 0.11 Å of its measured place.", "Measured on Cu11V6O26 (P-1): band gap 1.83 eV (film, spectroscopic ellipsometry).", "Measured: density 4.776 g/cm³ (fingerite, from X-ray cell).", "Measured: volume 11.49 Å³/atom (diffraction)."], "structure": {"cell": {"a": 8.046, "b": 8.13, "c": 8.207, "alpha": 106.15, "beta": 107.29, "gamma": 90.99}, "sites": [["Cu", "1a", 0, 0, 0], ["Cu", "2i", 0.1327, 0.7889, 0.257], ["Cu", "2i", 0.1365, 0.3759, 0.1444], ["Cu", "2i", 0.2792, 0.5796, 0.5095], ["Cu", "2i", 0.2796, 0.1625, 0.8571], ["Cu", "2i", 0.4962, 0.295, 0.6623], ["V", "2i", 0.0776, 0.191, 0.4386], ["V", "2i", 0.267, 0.5884, 0.9361], ["V", "2i", 0.4327, 0.0946, 0.2455], ["O", "2i", 0.0251, 1.0041, 0.2495], ["O", "2i", 0.0901, 0.7869, 0.4778], ["O", "2i", 0.1109, 0.3687, 0.3704], ["O", "2i", 0.114, 0.7273, 0.9934], ["O", "2i", 0.1808, 0.38, 0.9272], ["O", "2i", 0.2405, 0.1223, 0.073], ["O", "2i", 0.2604, 0.1853, 0.6113], ["O", "2i", 0.2686, 0.5963, 0.2789], ["O", "2i", 0.2838, 0.5728, 0.7359], ["O", "2i", 0.3755, 0.946, 0.3248], ["O", "2i", 0.3925, 0.9595, 0.8196], ["O", "2i", 0.4681, 0.6657, 0.0885], ["O", "2i", 0.49, 0.29, 0.4232]], "relaxed_in": "r²SCAN", "before_relaxation": {"source": "a measured one from the Crystallography Open Database", "space_group": "P-1", "cell": {"a": 8.044, "b": 8.158, "c": 8.269, "alpha": 106.4, "beta": 107.1, "gamma": 91.4}, "sites": [["Cu", "1a", 0, 0, 0], ["Cu", "2i", 0.1266, 0.7845, 0.2522], ["Cu", "2i", 0.1485, 0.3711, 0.146], ["Cu", "2i", 0.2771, 0.5807, 0.5078], ["Cu", "2i", 0.2779, 0.159, 0.8545], ["Cu", "2i", 0.4992, 0.2954, 0.6628], ["V", "2i", 0.0781, 0.1871, 0.4376], ["V", "2i", 0.2667, 0.5887, 0.9348], ["V", "2i", 0.4325, 0.0975, 0.2463], ["O", "2i", 0.02, 0.9997, 0.2491], ["O", "2i", 0.0891, 0.7876, 0.4785], ["O", "2i", 0.1138, 0.3628, 0.37], ["O", "2i", 0.115, 0.7287, 0.9907], ["O", "2i", 0.1814, 0.3804, 0.9268], ["O", "2i", 0.2405, 0.1243, 0.073], ["O", "2i", 0.2596, 0.1817, 0.6089], ["O", "2i", 0.2631, 0.5976, 0.2776], ["O", "2i", 0.2821, 0.5714, 0.7355], ["O", "2i", 0.3768, 0.9502, 0.3256], ["O", "2i", 0.3937, 0.9546, 0.8185], ["O", "2i", 0.4669, 0.6677, 0.0867], ["O", "2i", 0.4869, 0.2945, 0.4243]]}}, "notes_on_the_results": {"notes": ["Through its 5 to 6 O, each Cu shares edges with 3 to 6 Cu, and corners with 0 to 2 Cu (Cu–O–Cu 113 to 138°) and 4 to 6 V. Through their 4 O, V1 and V2 each share corners with 9 Cu. Through its 4 O, V3 shares corners with 8 Cu.", "The relaxed crystal is itself among the listed phases, one from the Materials Project, and the Materials Project or the COD lists a sample in its space group.", "In rougher runs, whose k-points may differ, another magnetic order lies only 1.9 meV per Cu above the one that is given, and has a gap in r²SCAN that is about 0.3 eV narrower.", "Without a U, the gap in r²SCAN of a compound with moments on an open d shell can be several times too narrow."]}, "run_times": {"relaxation_and_ground_state": ["The learned potential PET-OMat, first guess at the structure, which DFT may not use (43 atoms): 17 s on 4 vCPUs (AMD EPYC).", "r²SCAN single point, 73 runs: from 14 s (43 atoms, 36 k-points, light settings) to 2.3 min (86 atoms, 64 k-points, spin-polarised) on 16 vCPUs (AMD EPYC), summing to 61 min.", "r²SCAN relaxation, 4 runs (spin-polarised): from 57 s (43 atoms, 36 k-points, 6 steps) to 74 s (43 atoms, 36 k-points, 7 steps) on 16 vCPUs (AMD EPYC), summing to 4.5 min.", "r²SCAN single point with band energies, 2 runs (86 atoms, 64 k-points, spin-polarised): 4.9 min (bands at 76 k-points) and 5.2 min (bands at 89 k-points) on 16 vCPUs (AMD EPYC).", "Together these used 20 vCPU-hours."]}}